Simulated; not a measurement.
{"title": "Co-reactant's ligand exchange, on hydroxylated anatase TiO₂(001), with 4.7 terminal OH per nm²: first Ti(NEt₂)₄ binds at O–H and loses NEt₂ as HNEt₂; and in this step H₂O replaces the grafted group's NEt₂ with OH, releasing HNEt₂", "sort": "co-reactant's ligand exchange", "process": "Steps of this sort occur in a co-reactant's half-cycle of atomic layer deposition. These molecules and this surface are one of many combinations that were calculated for comparison, and need not be a working process.", "equation": "O–Ti(NEt₂)₃* + H₂O → O–Ti(NEt₂)₂(OH)* + HNEt₂", "notation": "A star marks what is bound to the surface. The atoms before a grafted atom count the surface's hydrogens that its ligands have taken, and it may be bonded to more. NEt₂ is diethylamido.", "surface": "hydroxylated anatase TiO₂(001), with 4.7 terminal OH per nm², carrying the product of O–H* + Ti(NEt₂)₄ → O–Ti(NEt₂)₃* + HNEt₂. Its Ti atom is bonded to one O of the face's own", "molecules": ["Ti(NEt₂)₄, tetrakis(diethylamido)titanium", "H₂O, water", "HNEt₂, diethylamine"], "series": [{"series": "on several surfaces: first Ti(NEt₂)₄ binds at X–H and loses NEt₂ as HNEt₂; and in this step H₂O replaces the grafted group's NEt₂ with OH, releasing HNEt₂", "what_changes": "the surface", "here": "hydroxylated anatase TiO₂(001), with 4.7 terminal OH per nm²"}, {"series": "on hydroxylated anatase TiO₂(001), with 4.7 terminal OH per nm²: first TiL₄ binds at O–H and loses L as HL; and in this step H₂O replaces the grafted group's L with OH, releasing HL", "what_changes": "the ligand L", "here": "NEt₂"}], "method": {"slab": "The slab was cut from the bulk crystal, with 4 trilayers, of which the lowest 2 are held. Split water has opened every third row of its Ti–O–Ti bridges, at places that were sought with the learned potential PET-MAD and ranked in r²SCAN+rVV10. Its back has the same ending, which is held too. The cell has r²SCAN+rVV10's own lattice constants. The spacing of the opened rows is this cell's, and the slab leaves out the real clean face's reconstruction. One OH in six gives no hydrogen bond. For this record DFT relaxed all but the 63 held atoms of the slab's 171 (Ti₃₇C₁₂H₄₁N₃O₇₈), in a periodic cell of 11.33 by 11.33 Å at 90° (1.28 nm²) that is 30 Å high.", "dft": "Plane-wave PAW DFT in our DFT code, with a cutoff of 540 eV (around which the plane waves fade out), a 2×2 mesh of k-points shifted from Γ by 0.5 and 0.5 of a step, Gaussian smearing of 0.01 eV and a dipole correction. Each gas is one molecule in a box, at the same cutoff. Structures were converged on r²SCAN+rVV10's own forces, to 0.03 eV/Å unless a doubt says otherwise, by our optimiser, in which a learned potential only chooses the next point. Each energy is then a single point with a search for lower electronic states, magnetic ones included. The values in HSE06-D3(BJ), rev-vdW-DF2 and RPBE are such single points on r²SCAN+rVV10's structures, and not those methods' own minima or saddles. RPBE has no dispersion term, so can put a state that dispersion binds, as it does a large adsorbed molecule, far too high.", "search": "Paths were searched with the potential PET-MAD (PET-MAD-S 1.6, learned from r²SCAN without spin), with D3(BJ) added. From 6 choices of reacting atoms it relaxed 352 poses with the bonds half made, tried to climb from 50 of them to saddles, and drove the bonds from 30 other starts, and found 52 paths, repeats included. The choices were of these sorts: at the grafted Ti, with the molecule's hydrogen going straight to the NEt₂; at the grafted Ti, with the molecule's proton passed on by an OH bonded to one Ti. A second learned potential made 167 further searches for saddles and relaxed 200 poses of the adsorbed gas. 5 of the lowest paths were then tried in DFT. A path, or another reaction altogether, may exist.", "zero_point_terms": "They are harmonic, from the vibrations of 14 atoms at and around the reacting bonds, with all the others held. Each is for r²SCAN+rVV10's own states, and needn't suit a method whose value is between others. None is given for a value whose free molecule isn't wholly among those atoms.", "warnings": "The optimiser's points go through the program's interface for dynamics, which can warn of a trajectory's energy whenever the search jumps to an unrelated structure. A real change of electronic state at a given structure shows against its single point, and is then listed as a doubt."}, "known_errors": ["This sort of step missed our check against measurements. Against 4 measured apparent activation energies, of silanes with silica's OH and of water with Al–CH₃, with zero-point terms added, r²SCAN+rVV10 was off by 0.27 eV on average (31% of their mean size), and too low in 2. On the same structures the error was 0.26 eV (30%) in HSE06-D3(BJ), 0.28 eV (33%) in rev-vdW-DF2, 0.48 eV (56%) in RPBE. Of 5 differences over 0.3 eV between those cases, r²SCAN+rVV10 had the right sign in 3, and was off by 0.45 eV (55%) on average. One reference was measured in supercritical CO₂, and one is our slope through two measured rates. No barrier of a metal precursor, or on a nitride, was checked. As a rough test of energies, one molecule's ligand exchanges in r²SCAN+rVV10 released this share of a whole cycle's measured heat, which includes the film's condensation: 72% for Al₂O₃.", "In 97 random steps of this kind, searched with one potential, a second search with twice the tries found a path more than 0.1 eV lower, or one with no barrier, in 16, where barriers averaged 0.9 eV. Three slower ones hadn't ended, and neither search can find a mechanism that wasn't among its routes.", "On our structures, mostly of non-metals, VASP's single points repeated 133 of r²SCAN+rVV10's barriers to 0.008 eV on average (1% of their mean size), and 159 reaction energies to 0.012 eV (1%). A finer k-mesh moved such values by under 0.01 eV on average (under 1%), and by 0.17 eV at most.", "Energies are electronic ones, extrapolated to no smearing, with no zero-point, thermal or entropy terms and no spin–orbit coupling. They hold for this slab and coverage, and the slab's size wasn't varied for this case."], "doubts": ["Some of these results are doubtful; see the notes after them."], "reacting_bonds": {"where_the_product's_search_began": "at the grafted Ti, with the molecule's hydrogen going straight to the NEt₂", "bonds_to_form": ["H173–N144", "Ti126–O172"], "bonds_to_break": ["O172–H173"], "bonds_free_to_break_or_stay": ["Ti126–N144"]}, "outcome": "No path for this step was found, so the barrier is unknown. One search ended thus: “The search hadn't ended after 339 DFT calculations.” The product is the lowest that a separate search with the potential found, relaxed by DFT.", "values": [{"quantity": "barrier", "definition": "No path was found.", "eV": null}, {"quantity": "adsorption energy", "definition": "The energy of the adsorbed complex less that of the reactants apart. It's negative where the gas binds, before it reacts. Only places near the reacting sites were searched.", "eV": {"r²SCAN+rVV10": -0.68, "HSE06-D3(BJ)": -0.65, "rev-vdW-DF2": -0.62, "RPBE": -0.26}, "agreement": "The slab's 3 methods with dispersion agree on the sign, and span 0.06 eV, or 9% of r²SCAN+rVV10's value. RPBE, without dispersion, has the same sign as r²SCAN+rVV10.", "zero_point_term_to_add_eV": {"r²SCAN+rVV10": 0.1}}, {"quantity": "reaction energy", "definition": "The energy of the products apart less that of the reactants apart. It's negative where the step releases energy.", "eV": {"r²SCAN+rVV10": -0.49, "HSE06-D3(BJ)": -0.45, "rev-vdW-DF2": -0.47, "RPBE": -1.16}, "agreement": "The slab's 3 methods with dispersion agree on the sign, and span 0.04 eV, or 8% of r²SCAN+rVV10's value. RPBE, without dispersion, has the same sign as r²SCAN+rVV10."}], "states": {"about": "All of these are r²SCAN+rVV10's, unless a key names another method. An atom's number is its place in the cell, and a bonded neighbour is any atom within about 1.3 times the sum of the covalent radii, which at a saddle can be a mere contact. Energies count from the surface before the step, with any arriving gas far away. Stiff vibrations are the harmonic ones above 1300 cm⁻¹, of the atoms around the reacting bonds alone. A slab's gap and edges are those of the whole thin slab at its k-points, surface states and underside included, so they aren't the material's own. Those points omit Γ, so they can overstate even the slab's gap, and serve only to compare states. Where a molecule has no bound empty level, its LUMO is a state of its box. The dipole is the whole cell's, and is positive where its positive end is on top.", "in_order": [{"state": "the surface before the step", "is": "a minimum", "lengths_Å": {"Ti126–N144": 1.88}, "bonded_neighbours_Å": {"Ti126": "N159 1.88, N144 1.88, N129 1.89, O119 1.97", "N144": "C143 1.45, C145 1.46, Ti126 1.88"}, "bader_charges_e": {"Ti126": 2.07, "N144": -1.2}, "gap_eV": {"r²SCAN+rVV10": 0.93, "HSE06-D3(BJ)": 1.85}, "band_edges_from_the_vacuum_eV": {"r²SCAN+rVV10": {"highest_filled": -5.19, "lowest_empty": -4.26}, "HSE06-D3(BJ)": {"highest_filled": -5.8, "lowest_empty": -3.95}}, "dipole_e_Å": 0.46}, {"state": "the arriving gas", "is": "a molecule of H₂O", "lengths_Å": {"O172–H173": 0.96}, "stiff_vibrations_per_cm": [1642, 3811, 3913], "bonded_neighbours_Å": {"O172": "H173 0.96, H174 0.96", "H173": "O172 0.96"}, "bader_charges_e": {"O172": -1.13, "H173": 0.57}, "homo_lumo_gap_eV": {"r²SCAN+rVV10": 7.22, "HSE06-D3(BJ)": 7.97}}, {"state": "the adsorbed complex", "is": "a minimum off the path, the lowest that was found with the gas whole, which may lie at another site", "energy_eV": -0.68, "lengths_Å": {"O172–H173": 0.98, "O172–H125": 1.62, "H173–O118": 1.84}, "bonded_neighbours_Å": {"O118": "H122 1.00, Ti104 1.78", "H125": "O123 1.01", "O172": "H174 0.96, H173 0.98", "H173": "O172 0.98"}, "bader_charges_e": {"O118": -1.19, "H125": 0.65, "O172": -1.19, "H173": 0.63, "sum over the atoms from the gas": 0.02}, "gap_eV": {"r²SCAN+rVV10": 0.93, "HSE06-D3(BJ)": 1.84}, "dipole_e_Å": 0.48}, {"state": "the surface after the step", "is": "a minimum", "lengths_Å": {"Ti126–O172": 1.79}, "stiff_vibrations_per_cm": [3604], "bonded_neighbours_Å": {"Ti126": "O172 1.79, O119 1.92, N159 1.89, N129 1.90", "O172": "H174 0.97, Ti126 1.79"}, "bader_charges_e": {"Ti126": 2.15, "O172": -1.2}, "gap_eV": {"r²SCAN+rVV10": 0.65, "HSE06-D3(BJ)": 1.56}, "band_edges_from_the_vacuum_eV": {"r²SCAN+rVV10": {"highest_filled": -5.23, "lowest_empty": -4.59}, "HSE06-D3(BJ)": {"highest_filled": -5.83, "lowest_empty": -4.27}}, "dipole_e_Å": 0.23}, {"state": "the leaving gas", "is": "a molecule of C₄H₁₁N", "lengths_Å": {"H173–N144": 1.02}, "bonded_neighbours_Å": {"N144": "H173 1.02, C145 1.45, C143 1.46", "H173": "N144 1.02"}, "bader_charges_e": {"N144": -1.04, "H173": 0.33}, "homo_lumo_gap_eV": {"r²SCAN+rVV10": 5.15, "HSE06-D3(BJ)": 5.58}}]}, "structures": {"about": "Positions in Å of the reacting groups and the atoms that hold them, with the vacuum along +z. The slab is periodic in its plane, so two bonded atoms may be printed a cell apart. The minima and saddles are r²SCAN+rVV10's.", "the surface before the step": "O119 7.42 5.12 17.11; Ti126 7.30 5.39 19.06; N129 7.58 3.78 20.00; C142 3.44 5.10 20.31; C143 4.79 5.63 20.78; N144 5.66 6.07 19.70; C145 5.16 7.16 18.87; C146 4.86 8.46 19.61; H147 2.86 5.88 19.80; H148 2.85 4.76 21.16; H149 3.57 4.27 19.62; H150 5.32 4.86 21.33; H151 4.63 6.46 21.48; H152 4.26 6.84 18.34; H153 5.90 7.36 18.08; H154 4.04 8.34 20.32; H155 4.56 9.23 18.89; H156 5.73 8.83 20.14; N159 8.59 6.65 19.59", "the surface after the step": "O119 7.52 5.05 17.03; Ti126 7.15 5.41 18.87; N129 7.95 3.91 19.73; N159 7.98 7.04 19.32; O172 5.37 5.59 19.07; H174 4.62 5.39 18.49"}, "notes_on_the_results": {"doubts": ["One of the potential's lowest adsorbed complexes reacted as DFT relaxed it, by this step or another, so there may be a way with no barrier, or a deeper well before the saddle."]}, "run_times": ["search for the lowest product with the learned potential PET-MAD and D3(BJ), 2 runs (174 to 187 atoms): 1,409 to 1,694 s each on 16 vCPUs (AMD EPYC).", "first guesses at the step's saddles with the learned potential PET-MAD and D3(BJ), 3 runs (174 to 187 atoms): 890 to 1,043 s each on 16 vCPUs (AMD EPYC, Intel Xeon).", "relaxations with a learned potential, and not DFT, 4 runs (158 to 174 atoms): 20 to 79 s each on one shared H100.", "checks of the proposed structures with the learned potential PET-MAD and D3(BJ), 4 runs (174 to 187 atoms): 143 to 1,054 s each on 8 vCPUs (AMD EPYC, Intel Xeon).", "r²SCAN+rVV10 relaxation in our DFT code, with the learned potential PET-MAD choosing the steps, 19 runs (126 to 174 atoms): 88 to 578 s each on 16 vCPUs (AMD EPYC, Intel Xeon).", "r²SCAN+rVV10 single point in our DFT code, with a search for lower electronic states, 19 runs (126 to 174 atoms): 220 to 2,144 s each on 16 vCPUs (AMD EPYC, Intel Xeon).", "r²SCAN+rVV10 relaxation of a molecule in our DFT code, with the learned potential PET-MAD choosing the steps (61 atoms): 86 s on 16 vCPUs (AMD EPYC).", "r²SCAN+rVV10 single point of a molecule in our DFT code, with a search for lower electronic states (61 atoms): 50 s on 16 vCPUs (AMD EPYC).", "search for the step's paths with the learned potential PET-MAD and D3(BJ), 2 runs (174 atoms): 14,039 to 21,940 s each on 16 vCPUs (AMD EPYC).", "searches for saddles and their ends with a learned potential, and not DFT, 6 runs (174 atoms): 20 to 470 s each on one shared H100.", "turning groups about their bonds, with no energies, 2 runs: 3 to 4 s each on 4 vCPUs (AMD EPYC).", "r²SCAN+rVV10 relaxation of a molecule in our DFT code, with the learned potential PET-MAD choosing the steps, 3 runs (3 to 16 atoms): 12 to 54 s each on 8 vCPUs (AMD EPYC).", "r²SCAN+rVV10 single point of a molecule in our DFT code, with a search for lower electronic states, 3 runs (3 to 16 atoms): 15 to 64 s each on 8 vCPUs (AMD EPYC, Intel Xeon).", "r²SCAN+rVV10 search for saddles and their ends in our DFT code, with the learned potential PET-MAD choosing the steps, 2 runs (174 atoms): 26,830 to 54,323 s each on 16 vCPUs (AMD EPYC, Intel Xeon).", "rev-vdW-DF2 single point of a molecule in our DFT code, with a search for lower electronic states, 2 runs (3 to 16 atoms): 11 to 36 s each on 8 vCPUs (AMD EPYC, Intel Xeon).", "RPBE single point of a molecule in our DFT code, with a search for lower electronic states, 2 runs (3 to 16 atoms): 6 to 26 s each on 8 vCPUs (AMD EPYC, Intel Xeon).", "HSE06-D3(BJ) single point of a molecule in our DFT code, with a search for lower electronic states, 2 runs (3 to 16 atoms): 12 to 25 s each on 8 vCPUs (AMD EPYC).", "rev-vdW-DF2 single point in our DFT code, with a search for lower electronic states, 4 runs (158 to 174 atoms): 318 to 614 s each on 16 vCPUs (AMD EPYC, Intel Xeon, Intel Xeon Platinum 8488C).", "RPBE single point in our DFT code, with a search for lower electronic states, 4 runs (158 to 174 atoms): 426 to 1,252 s each on 16 vCPUs (AMD EPYC, Intel Xeon, Intel Xeon Platinum 8259CL).", "HSE06-D3(BJ) single point in our DFT code, with a search for lower electronic states, 3 runs (171 to 174 atoms): 39 to 45 s each on one H100.", "HSE06-D3(BJ) single point in our DFT code, with a search for lower electronic states (158 atoms): 35 s on one H200.", "r²SCAN+rVV10 force constants by finite differences in our DFT code, 4 runs (158 to 174 atoms): 1,319 to 7,283 s each on 16 vCPUs (AMD EPYC, Intel Xeon, Intel Xeon Platinum 8259CL).", "r²SCAN+rVV10 force constants by finite differences in our DFT code, 2 runs (3 to 16 atoms): 35 to 169 s each on 8 vCPUs (AMD EPYC)."]}